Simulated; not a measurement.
{"film": "amorphous InGaZnO₄", "defect": "two H in an oxygen vacancy", "method": "Plane-wave PAW DFT in VASP 6.6.1, with the potentials In_d, Ga_d_GW, Zn, O and H, at 450 eV, in a periodic amorphous cell of about 72 metal atoms, made self-consistent at the one k-point (¼, ¼, ¼). Each run begins with a rough one in PBEsol, which in a charged cell gives a BRMIX warning, as it starts from neutral atoms. Every run is a single point at a structure that r²SCAN relaxed in our DFT code, in a cell that a learned potential had quenched. A defect's structure is a minimum from a search about one site. It needn't be the lowest there, nor its charge the stable one. The cell has one defect for about 100 O, and a uniform background cancels any charge. Its O are matched to the perfect film's by the least movement, which also names any vacant site, and a distance from the defect is from the nearest of that site and its H. r²SCAN and LAK are meta-GGAs, and HSE06 is a screened hybrid. A shift is a core electron's binding energy, as XPS sees it, less its element's mean in the perfect cell. An initial-state shift has no hole, and is that of the depth of r²SCAN's 1s level, for the metals too. A shift with the hole comes from the cost in total energy of taking an electron from one atom's O 1s, In 3d, Ga 2p or Zn 2p shell and out of the cell, while the valence electrons relax, without spin, and the atoms and the other core electrons are held. That cost less the 1s level's depth is set against its mean over eight O, or two atoms of that metal, drawn at random from the perfect cell, and the difference is added to the initial-state shift. A defect's cell is aligned with the perfect one on the levels of the half of the atoms that lie furthest from the defect. The atoms described are any hydroxyl's O, the nearest metal to any H on metal and, where electrons are trapped, the nearby metal or pair of metals whose spheres gain most s electrons in r²SCAN. Beside an H, those must also match the metals that hold the electrons in our DFT code. If that leaves no O or no metal, the most changed one is added, which is that within 4 Å whose 1s level the defect moves most, up or down. In, Ga and Zn count as bonded to O within 2.65, 2.35 and 2.5 Å, and to H within 2.45, 2.2 and 2.25, and H to O within 1.3.", "film's_making": "The film is modelled by 8 cubic, periodic and stoichiometric cells of 168 atoms, with no surface and no hydrogen of their own. A learned potential cooled each from a melt, at 10 K/ps from 1,900 to 700 K, at no pressure. r²SCAN relaxed the cells to zero pressure, though a cube keeps a shear stress of about 1 GPa, and aged them: it put a vacancy (neutral, and +2) or a proton at each O, or a hydride beside each metal atom, relaxed, undid that and relaxed again, and kept any form that was over 0.04 eV lower with no O–O or metal–metal bond. A wider search can still find lower ones. A sputtered or ALD film isn't made so, and its structure may differ.", "known_errors": "An initial-state shift can have the wrong sign beside a defect: in our first 450 or so defects, r²SCAN's hole added 0.4 to 1.0 eV at a hydroxyl, and took 0.3 to 1.0 eV from a metal with trapped electrons, 0.2 ± 0.1 from a hydride's metal and 0.1 ± 0.2 from an O beside a vacancy. Beside a charged defect that was alone, with no free carriers, the shifts would be roughly 0.2 eV higher for each positive charge and lower for each negative one, which can be 100% of them, and that isn't added. The few drawn atoms leave the zero of the shifts with a hole unsure by about 0.04 eV, or 8% of a shift of 0.5 eV. In five defects' cells, a cutoff of 600 eV or four k-points moved r²SCAN's shifts by at most 0.01 eV, or 2% of their mean size. Between gases, such shifts were within about 5% of those of PySCF with all electrons, though each metal had only two or three gases. No larger cell was tried, and no second code has repeated a film.", "lab_check": "Against hydroxyls' measured O 1s shifts in eight crystalline hydroxides and oxyhydroxides, r²SCAN's were 14% (0.16 eV) off on average, mostly too small, which passes our bar of 25%. LAK's and HSE06's were 12% off. In amorphous InGaZnO₄, ZnGa₂O₄ and ZnAl₂O₄, seven separations of O 1s from a metal's line, less the same in that metal's own oxide, were 92% (0.23 eV) off in r²SCAN, which misses that bar, though the sources themselves scatter by 0.1 to 0.3 eV. The shifts of metal–metal bonds in GaSe and InSe had the right sign and were 33% too small, but are too few for a test. No shift at a vacancy or a hydride was checked.", "series": "XPS shifts: pairs of H in oxygen vacancies in amorphous InGaZnO₄", "cell": {"name": "cell 7, site 140", "atoms_with_no_defect": "In24 Ga24 Zn24 O96", "side_Å": 12.85, "film's_density_g/cm³": 5.84}, "charge": "0", "hydrogen_is": "two H on metals", "metals_about_the_vacant_site_in_the_perfect_film": "In2Ga", "atoms_within_4_Å_of_the_defect_or_described_below,_by_their_numbers_in_this_cell,_xyz_in_Å": "the vacant site: 1.26 0.59 0.49; H 167: 0.00 0.00 0.00; H 168: 1.87 1.00 0.72; Ga 27: 3.09 0.17 1.16; In 19: 0.08 -0.56 1.60; O 150: -1.00 -2.23 -0.77; O 153: 2.70 3.41 1.24; O 143: 2.26 -1.28 2.15; O 146: -2.44 0.66 -0.96; O 72: -0.06 1.02 -2.56; O 102: 4.17 1.20 2.24; Ga 33: -2.25 1.55 0.64; O 122: -0.74 2.66 0.61; O 166: 4.19 -0.40 -0.21; O 76: 2.27 2.73 -1.54; O 165: -2.23 0.13 1.84; In 13: 0.18 2.63 -1.28; Ga 37: -2.41 -1.16 -1.19; O 139: 0.19 0.10 3.54; Ga 45: 4.53 2.84 1.28; O 125: -0.37 -2.53 2.12; O 158: 1.84 -1.54 -2.37; Ga 32: 1.19 -0.08 -3.32; Zn 51: 0.32 -2.76 -2.17; Ga 24: -0.46 -3.49 0.55; Zn 59: -2.16 1.25 -2.84; In 11: 2.62 4.58 -0.45; In 21: 2.25 4.07 3.13; O 85: 0.24 3.78 3.00; Zn 57: 1.79 -0.59 4.36", "about_this_form": ["The film doesn't go back once this defect is undone, so its changes include a lasting rearrangement."], "atoms": [{"line": "O 1s of atom 125", "is": "the most changed O within 4 Å", "neighbours_(and_how_many_O_each_metal_has)": "Ga at 1.85 Å (5 O), Zn at 2.02 Å (4 O), In at 2.09 Å (4 O)", "from_the_defect_Å": 3.32, "in_the_perfect_film": "Ga at 1.88 Å (5 O), Zn at 1.93 Å (5 O), In at 2.13 Å (6 O)", "moved_from_there_Å": 0.31, "initial-state_shift_in_r²SCAN_eV": -0.33, "of_which_the_change_from_the_perfect_film_eV": 0.55, "shift_with_the_hole_eV": {"r²SCAN": -0.43, "LAK": -0.41, "HSE06": -0.44}}, {"line": "In 3d of atom 19", "is": "the nearest metal to an H on metal", "neighbours": "O at 2.05, 2.09, 2.36 and 2.43 Å; H at 1.69 Å; nearest metal Ga at 3.12 Å", "from_the_defect_Å": 1.69, "in_the_perfect_film": "O at 2.08, 2.11, 2.13, 2.14, 2.29 and 2.45 Å; nearest metal Ga at 2.98 Å", "moved_from_there_Å": 0.13, "initial-state_shift_in_r²SCAN_eV": -0.11, "of_which_the_change_from_the_perfect_film_eV": 0.39, "shift_with_the_hole_eV": {"r²SCAN": -0.22, "LAK": -0.21, "HSE06": -0.3}}, {"line": "Ga 2p of atom 27", "is": "the nearest metal to an H on metal", "neighbours": "O at 1.84, 1.84 and 1.94 Å; H at 1.54 Å; nearest metal Ga at 3.04 Å", "from_the_defect_Å": 1.54, "in_the_perfect_film": "O at 1.82, 1.83, 1.85 and 1.91 Å; nearest metal In at 3.09 Å", "moved_from_there_Å": 0.19, "initial-state_shift_in_r²SCAN_eV": -0.21, "of_which_the_change_from_the_perfect_film_eV": -0.19, "shift_with_the_hole_eV": {"r²SCAN": -0.29, "LAK": -0.31, "HSE06": -0.33}}], "other_atoms_within_4_Å": {"columns": "the atom (and its neighbours), its distance from the defect in Å, its initial-state shift in r²SCAN, and the change in that from the perfect film, in eV", "rows": ["O 150 (Ga2Zn, was InGa2) 2.56 -0.08 0.17", "O 153 (In2Ga) 2.60 -0.41 -0.11", "O 143 (InGa2Zn) 2.69 0.51 -0.04", "O 146 (Ga2Zn) 2.70 -0.21 0.02", "O 72 (InGaZn) 2.76 -0.41 0.13", "O 102 (InGa2) 2.76 -0.24 -0.24", "Ga 33 (4 O) 2.81 0.07 -0.01", "O 122 (InGa2) 2.83 0.14 0.13", "O 166 (In2Ga) 2.86 -0.14 -0.25", "O 76 (In3) 2.87 -0.28 0.24", "O 165 (In2GaZn) 2.90 0.28 -0.10", "In 13 (5 O, was 4 O) 2.91 0.18 0.32", "Ga 37 (4 O) 2.93 -0.29 0.18", "O 139 (In2Zn) 3.27 -0.37 0.25", "Ga 45 (5 O) 3.28 -0.03 -0.07", "O 158 (InGaZn) 3.37 0.13 0.37", "Ga 32 (4 O) 3.53 0.06 0.51", "Zn 51 (4 O) 3.53 0.09 0.45", "Ga 24 (5 O) 3.56 0.06 0.24", "Zn 59 (5 O) 3.78 -0.11 0.20", "In 11 (6 O) 3.84 -0.26 0.07", "In 21 (5 O) 3.92 -0.52 -0.19", "O 85 (InGaZn) 3.94 -1.00 0.03", "Zn 57 (5 O) 3.98 0.24 0.20"]}, "initial-state_shifts_in_r²SCAN_of_the_cell's_95_O": {"mean_change_from_the_perfect_film_of_the_14_within_4_Å_eV": 0.08, "greatest_eV": {"here": 0.9, "at_the_same_sites_in_the_perfect_film": 0.81}, "number_over_+0.8_eV": {"here": 1, "at_the_same_sites_in_the_perfect_film": 1}}, "mean_seconds_for_one_hole_on_16_vCPUs,_with_the_last_two_starting_from_r²SCAN's_orbitals": {"the start in PBEsol": 271, "r²SCAN": 476, "LAK": 551, "HSE06": 3088}, "run_times": ["r²SCAN ground state, with core levels and field gradients, in VASP, 2 runs (168 to 169 atoms): 541 to 571 s each on 16 vCPUs (AMD EPYC, Intel Xeon).", "single points with a core hole in r²SCAN, then LAK, then HSE06, in VASP, 3 runs (169 atoms): 3,985 to 5,108 s each on 16 vCPUs (AMD EPYC, Intel Xeon).", "LAK ground state, with core levels and field gradients, in VASP (169 atoms): 783 s on 16 vCPUs (AMD EPYC).", "HSE06 ground state, with core levels and field gradients, in VASP (169 atoms): 3,504 s on 16 vCPUs (AMD EPYC)."]}